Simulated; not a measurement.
{"formula": "Ag2InAlTe4", "space_group": "I-4", "property": "surface energy and band edges", "of": {"face": "(1 0 1)", "terminations": ["Te, with In at 0.63 Å beneath it as cut", "Ag, with Te at 0.81 Å and Ag at 1.42 Å beneath it as cut"]}, "method": {"name": "r²SCAN+rVV10 on a slab, with HSE06 for the band edges that are marked so", "program": "dft", "known_error": "In our tests on ten faces, ionisation energies were on average 0.4 eV off in HSE06 and 0.8 in r²SCAN, and up to 1.1 and 1.7 too low (MgO), and seven faces' affinities 0.3 and 0.4 eV off on average, and up to 0.9 and 1.2; the surface energy is untested."}, "notes": ["Those differ slightly, which adds to the error of any difference between the runs, and can by itself fail a check.", "The cut breaks 6.7 Ag–Te (2.77 to 2.79 Å) and 2.2 In–Te (2.80 Å) bonds per nm², for the two new faces together.", "The slab's two sides differ, so its energy and stress are their means, and any pair of numbers is in the order of the terminations.", "The slab is bare and stoichiometric. A learned potential (PET-OMat) chose its cut and starting positions, from which r²SCAN+rVV10 relaxed it, with its middle held. A reconstruction may have been missed.", "The remaining notes are on the crystal's structure and ground state.", "r²SCAN+rVV10 puts Cu's and Ag's filled d levels too high, so such a compound's gap is typically 0.6 to 1.1 eV too narrow, and can close.", "With spin–orbit coupling a gap in r²SCAN+rVV10 is usually too narrow, so it needn't be nearer the real one than the gap without."], "caution": "Some of these results are doubtful; see the notes after them.", "values": {"mean_surface_energy_J_per_m2": 0.41, "ionisation_energy_eV": [5.32, 5.26], "electron_affinity_eV": [4.22, 4.17], "ionisation_energy_hse06_eV": [5.59, 5.51], "electron_affinity_hse06_eV": [4.06, 3.99], "mean_tensile_surface_stress_averaged_over_directions_N_per_m": 0.2, "outer_atoms_move_out_from_slab_middle_A": [{"Te": -0.05}, {"Ag": -1.15}]}, "structure": {"cell": {"a": 6.407, "c": 12.401}, "sites": [["Ag", "2a", 0, 0, 0], ["Ag", "2c", 0, 0.5, 0.25], ["In", "2b", 0, 0, 0.5], ["Al", "2d", 0, 0.5, 0.75], ["Te", "8g", 0.2374, 0.2584, 0.8693]], "relaxed_in": "r²SCAN+rVV10", "starting_structure": "a calculated one, made by putting other elements into a structure from the Materials Project or the Crystallography Open Database and relaxing it with the learned potential PET-OMat", "slab": {"atoms": 32, "thickness_A": 22.8, "surface_cell": {"a": 6.41, "b": 7.68, "gamma": 114.7}}}, "ground_state": {"method": "r²SCAN+rVV10", "program": "dft", "energy_above_hull_meV_per_atom": 0, "magnetic_order": "none"}, "notes_on_the_results": {"notes": ["Relaxing forms new Ag–Ag bonds of 2.94 Å.", "It moves Ag atoms by up to 1.4 Å, so the values are of a face that has rearranged, and may no longer end as it was cut.", "The values leave out spin–orbit coupling, which takes the crystal's gap from 1.09 to 0.91 eV, and can move both band edges.", "Another cut of this face gives 0.44 J/m², as the mean of its two sides."]}, "run_times": {"this_property": ["The learned potential PET-OMat, first guess at the structure, which DFT may not use (8 atoms): 8 s on 4 vCPUs (AMD EPYC).", "The learned potential PET-OMat, screening and relaxations of candidate slabs, 3 runs (at most 128 atoms): from 77 s (1 face) to 7.5 min (14 faces) on 16 vCPUs (AMD EPYC), summing to 10 min.", "r²SCAN+rVV10 single point, 16 runs: from 20 s (24 atoms, 9 k-points, cell with vacuum) to 4.7 min (64 atoms, 36 k-points, cell with vacuum) on 16 vCPUs, summing to 16 min.", "r²SCAN+rVV10 single point, 7 runs: from 15 s (8 atoms, 4×4×4 k-mesh) to 47 s (16 atoms, 36 k-points) on 4 vCPUs (AMD EPYC), summing to 3.2 min.", "r²SCAN+rVV10 relaxation in a fixed cell, 6 runs (9 k-points, cell with vacuum): from 34 s to 77 s (both of those: 24 atoms, 5 steps) on 16 vCPUs, summing to 5.2 min.", "r²SCAN+rVV10 single point with band energies, 3 runs (bands at 20 k-points, cell with vacuum): from 56 s (32 atoms, 12 k-points) to 95 s (40 atoms, 9 k-points) on 16 vCPUs (AMD EPYC), summing to 3.5 min.", "r²SCAN+rVV10 single point with band energies, 2 runs (8 atoms, bands at 1 k-point): 10 s (32 k-points) and 14 s (75 k-points) on 4 vCPUs (AMD EPYC).", "HSE06 single point with band energies (8 atoms, 75 k-points, bands at 3 k-points): 21 s on 16 vCPUs (AMD EPYC 9R05).", "HSE06 single point, 3 runs (24 atoms, 4 k-points, cell with vacuum): 5.7 to 8.9 min each on 16 vCPUs (AMD EPYC), summing to 23 min.", "HSE06 single point (48 atoms, 4 k-points, cell with vacuum): 34 min on 32 vCPUs (AMD EPYC).", "r²SCAN+rVV10 relaxation in a fixed cell, 2 runs (cell with vacuum): 9.6 min (48 atoms, 4 k-points, 11 steps) and 31 min (64 atoms, 9 k-points, 7 steps) on 16 vCPUs (AMD EPYC).", "r²SCAN+rVV10 single point, 3 runs (cell with vacuum): from 66 s (48 atoms, 4 k-points) to 13 min (64 atoms, 16 k-points) on 16 vCPUs (AMD EPYC), summing to 19 min.", "r²SCAN+rVV10 single point with band energies (64 atoms, 16 k-points, bands at 14 k-points, cell with vacuum): 17 min on 16 vCPUs (AMD EPYC).", "Together these used 54 vCPU-hours.", "These runs were for 5 cuts of its faces together."]}}